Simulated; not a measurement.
{"formula": "W2MoTe6", "space_group": "P3m1", "property": "second-order optical susceptibility", "method": {"name": "r²SCAN perturbation theory to third order, for the electrons at low frequency with the ions held, on the structure from r²SCAN+rVV10", "program": "The DFT code, with our own scripts for the figures over directions", "known_error": "In our tests on CdTe, ZnGeP₂, GaAs and ZnO, whose gaps in r²SCAN are under 1.5 eV, the largest entries were 1.2, 1.2, 1.35 and 3.2 times those measured with infrared light (ZnO's by Zu et al., arXiv:2304.14532), and a smaller entry was far rougher."}, "notes": ["The response has local fields but no excitons, and keeps r²SCAN's own gap, which is about 1.2 eV on its k-mesh, though a mesh can miss the band edges.", "d is half of χ⁽²⁾, in Voigt's notation with x along a and z along c. Symmetry, and Kleinman's at low frequency, gives the entries that aren't listed, and all change sign in the inverted crystal.", "A powder's d is Kurtz and Perry's root mean square over orientations, which ignores phase matching. The largest d is a size, without its sign.", "Miller's ratio is the powder's d over the cube of the mean linear susceptibility.", "The values leave out spin–orbit coupling.", "The remaining notes are on the crystal's structure and ground state.", "Without spin–orbit coupling, a narrow gap in r²SCAN+rVV10 of a compound of Sb, Te, Hg or Tl can be too wide as well as too narrow.", "With spin–orbit coupling a gap in r²SCAN+rVV10 is usually too narrow, so it needn't be nearer the real one than the gap without."], "caution": "Some of these results are doubtful; see the notes after them.", "structure": {"cell": {"a": 3.538, "c": 22.046}, "sites": [["W", "1a", 0, 0, 0], ["W", "1b", "1/3", "2/3", 0.3224], ["Mo", "1a", 0, 0, 0.6445], ["Te", "1a", 0, 0, 0.2408], ["Te", "1a", 0, 0, 0.404], ["Te", "1b", "1/3", "2/3", 0.0816], ["Te", "1b", "1/3", "2/3", 0.563], ["Te", "1b", "1/3", "2/3", 0.7259], ["Te", "1b", "1/3", "2/3", 0.9184]], "relaxed_in": "r²SCAN+rVV10", "starting_structure": "a calculated one from the Alexandria database"}, "values": {"powder_d_pm_per_V": 5.27, "largest_d_with_pump_and_harmonic_polarised_alike_pm_per_V": 7.5, "light_polarised_for_that_d": "at θ = 82° from z and φ = 30° from x", "d_pm_per_V": {"d22": 7.27, "d33": 3.67, "d31": -1.08}, "refractive_indices_for_light_polarised": {"across c": 4.165, "along c": 2.606}, "miller_ratio_pm_per_V": 0.002}, "ground_state": {"method": "r²SCAN+rVV10", "program": "dft", "energy_above_hull_meV_per_atom": 32, "magnetic_order": "none"}, "notes_on_the_results": {"notes": ["The k-points, the basis and the real-space grids leave an error of up to about 29% of the largest entry of χ⁽²⁾. That is the program's own bound, whose part from the k-points was 2 to 25 times the true error in our tests.", "The remaining notes are on the crystal's structure and ground state.", "In a separate calculation of its elastic constants at 0 K, a strain lowered the structure's energy, so it came out mechanically unstable. These values are for it undistorted."]}, "run_times": {"this_property": ["r²SCAN DFPT Raman tensors and χ⁽²⁾ with their ground state, 2 runs (9 atoms): 31 min (162 k-points, 200-point k-mesh for the field's response in a reduced basis) and 37 min (49 k-points, 288-point k-mesh for the field's response in a reduced basis) on 16 vCPUs (Intel Xeon)."]}}